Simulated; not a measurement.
{"material": "amorphous SiO₂/largely crystalline HfO₂ with an oxide layer of 75% Ge and 25% Pa", "family": "dipole layers between amorphous silica and largely crystalline hafnia", "design": {"dopant": "Pa", "codopant": "Ge", "share": 75}, "added_cations_1e14_per_cm2": {"Ge": 5.44, "Pa": 1.81}, "method": "Learned potentials made this structure. NEP89 quenched the two films, and PET-MAD relaxed them, and then, with every mass set to 25 u, melted the middle of the stack at 5000 K, held it at 3200 K for 4.5 ps, cooled it to 1400 K in 9 ps and then to 100 K, and relaxed it. r²SCAN at 500 eV (PAW, Γ point, dipole correction) then relaxed it for up to 12 steps, towards 0.12 eV/Å. Atoms tagged 0 stayed where the potentials put them, and those tagged 2 moved as one body. The undoped stacks' and crystalline oxides' values were calculated beforehand in the DFT code, with the same PAW files. A threshold shift is the vacuum step of a blank, which is the same stack with a layer of HfO₂, less this stack's.", "check_against_measurements": "This method missed its check: for six elements, differences between mean shifts were 0.32 V off, where 0.25 was allowed and predicting no change gives 0.44. That supports a large change's direction, and not its size. The other quantities are unchecked. No measured shift was compared for Ge. No measured shift was compared for Pa.", "limits": "There is no silicon channel, gate metal or fixed charge, and the layer was put at the interface by hand. The potentials have no explicit long-range electrostatics. PET-MAD's energies favour large dipoles more than r²SCAN's do, so it probably exaggerates differences between layers. The slab's free faces can set its gap. The melt's height is fixed by an assumed volume for each oxide, which the added thickness mostly repeats.", "note": "This is one small glass. Its step scatters from glass to glass by 0.6 to 1.2 V, depending on the layer, so only the mean of many is a prediction. A state's shares are as the DFT code divides it among the atoms, and another division would give other shares.", "zero_of_the_shifts": "The blank only adds HfO₂ to HfO₂, which should shift nothing, yet its vacuum step lies 0.26 ± 0.05 V from that of the stack with no layer, for an unknown cause. So the zero of these shifts is unsure by about that much, and those from the blank were mostly more negative than the measured ones. This layer's mean shift is negative from the blank and positive from the stack with no layer, so the calculation doesn't show which way it moves a threshold.", "threshold_shift_of_all_cells_V": {"mean": -0.126, "standard_error": 0.066, "cells": 125, "mean_from_the_stack_with_no_layer": 0.135}, "r2SCAN": {"vacuum_step_hafnia_less_silica_eV": -2.297, "slab_gap_eV": 2.927, "highest_filled_state_shares": {"O": 0.86, "Si": 0.0, "Hf": 0.01, "Pa": 0.12, "Ge": 0.01}, "lowest_empty_state_shares": {"O": 0.1, "Si": 0.0, "Hf": 0.01, "Pa": 0.89, "Ge": 0.0}, "threshold_shift_V": 1.007, "largest_force_left_eV_per_angstrom": 0.084, "dopants": {"Ge": {"effective_coordination_number": 4.11, "oxygen_bond_angstrom": 1.759, "share_of_its_oxygens_on_Si": 0.43, "share_of_its_oxygens_on_Hf": 0.29}, "Pa": {"effective_coordination_number": 5.32, "oxygen_bond_angstrom": 2.175, "share_of_its_oxygens_on_Si": 0.09, "share_of_its_oxygens_on_Hf": 0.64}}, "Si_O_Si_bridges": 42, "oxygens_on_one_Si": 12, "O_O_bonds": 0}, "structure_from_the_learned_potentials": {"cell_angstrom": [10.5, 10.5, 29.0], "elements": "O O O Si O Si Si Si Si O O O Si O O Si O O Si O Si O O Si O Si O Si O Si O O O O O Si O O Si O Si O O O O O O Si O O O O O O O Si O Si Si Si Si O Si O O O O O Si O O O O Hf O Hf Hf O O O O O O O O O Hf Hf O O O Hf O Hf O O O O Hf O Hf O O O Hf O Hf Hf O O O O Hf Hf Hf O Hf Hf O Hf O O O Hf Hf Hf O O O Hf O Hf O O O O O O O O Hf O O O O Pa Ge O Ge O Ge O O Ge Ge Pa O O O O O Ge O O O O O O O", "tags": "1010011110010111110000110000100011111101010100100001000111101011010101002212212212222111212111222221221121112122122111121111221212211121211112221111111111111111111111111", "positions_angstrom": [[3.274, 3.144, 10.245], [8.64, 5.703, 7.398], [2.078, 9.764, 9.043], [5.654, 4.928, 6.588], [6.681, 10.021, 8.698], [6.03, 1.023, 8.997], [9.474, 7.23, 15.501], [0.938, 6.195, 9.984], [1.918, 3.449, 9.408], [6.353, 4.644, 8.035], [8.553, 8.902, 7.28], [8.642, 2.699, 11.758], [1.719, 0.686, 8.379], [8.59, 8.626, 11.873], [6.432, 4.057, 11.704], [9.884, 8.686, 10.885], [4.629, 0.954, 9.793], [0.7, 9.382, 11.444], [2.967, 1.622, 5.81], [2.766, 3.223, 5.499], [8.082, 9.222, 8.777], [2.188, 3.916, 7.868], [7.607, 7.842, 9.624], [1.333, 0.186, 12.148], [8.873, 7.211, 5.251], [7.969, 4.474, 8.245], [9.904, 9.843, 5.239], [2.728, 4.519, 6.453], [7.853, 4.386, 13.913], [0.227, 0.651, 5.78], [0.451, 7.987, 6.621], [4.494, 1.259, 5.317], [3.947, 4.203, 16.544], [9.407, 9.643, 9.621], [8.262, 4.318, 9.796], [2.831, 8.326, 9.294], [1.272, 1.936, 9.342], [5.952, 7.79, 11.708], [8.563, 2.838, 5.857], [2.72, 0.614, 11.431], [8.208, 5.837, 5.827], [6.941, 2.028, 9.892], [2.876, 1.287, 7.404], [4.515, 2.233, 12.265], [8.455, 3.114, 7.471], [5.592, 3.574, 5.723], [0.408, 1.469, 12.099], [9.53, 8.482, 6.066], [0.432, 0.506, 7.396], [6.58, 5.996, 5.78], [1.726, 0.815, 5.118], [2.213, 7.165, 10.269], [4.114, 5.325, 6.714], [0.811, 6.047, 8.407], [7.326, 1.817, 5.442], [7.475, 7.592, 11.246], [5.504, 10.224, 12.122], [3.773, 1.76, 10.913], [4.741, 8.833, 11.711], [1.43, 6.865, 7.155], [7.519, 3.25, 10.797], [1.761, 5.754, 6.004], [6.914, 5.159, 12.819], [1.138, 4.596, 10.323], [8.563, 4.352, 5.171], [4.357, 7.358, 16.291], [5.712, 1.647, 7.555], [4.133, 8.735, 10.19], [5.797, 2.002, 5.985], [7.82, 6.167, 11.92], [2.737, 7.598, 7.785], [9.898, 2.016, 5.476], [8.247, 3.023, 22.069], [9.721, 10.022, 23.453], [0.749, 9.093, 17.726], [9.722, 3.022, 23.453], [1.883, 8.272, 22.35], [7.048, 8.121, 20.272], [0.516, 4.77, 23.821], [2.996, 6.522, 22.066], [7.303, 1.513, 16.563], [5.717, 6.524, 21.872], [8.575, 1.273, 23.882], [3.324, 4.772, 23.88], [8.245, 6.525, 22.07], [8.643, 0.573, 13.612], [5.676, 2.985, 19.837], [3.157, 7.979, 17.673], [0.516, 8.273, 23.824], [4.411, 1.648, 17.048], [5.716, 10.022, 21.872], [5.685, 6.671, 19.727], [6.723, 4.878, 20.183], [0.546, 6.614, 19.681], [0.47, 3.021, 21.865], [5.764, 1.272, 23.829], [2.998, 3.022, 22.065], [8.576, 8.274, 23.882], [4.47, 3.021, 23.456], [1.686, 6.46, 17.973], [7.134, 1.274, 22.357], [3.323, 1.273, 23.879], [4.609, 1.301, 19.823], [9.239, 7.021, 17.093], [7.135, 4.773, 22.356], [7.973, 7.468, 14.929], [8.113, 4.917, 17.995], [0.767, 9.928, 19.568], [0.467, 10.021, 21.866], [9.238, 3.28, 18.939], [0.468, 6.523, 21.867], [8.577, 4.775, 23.881], [8.341, 8.088, 18.697], [7.132, 8.274, 22.359], [1.886, 4.771, 22.35], [10.04, 0.951, 19.14], [2.918, 4.709, 18.186], [4.016, 10.074, 20.14], [9.133, 4.14, 16.503], [4.467, 10.022, 23.456], [2.057, 8.366, 20.21], [6.202, 9.126, 15.315], [4.055, 3.998, 19.571], [6.071, 6.86, 15.424], [1.884, 1.273, 22.349], [9.721, 6.523, 23.453], [9.266, 5.963, 19.333], [5.765, 4.772, 23.826], [1.387, 4.707, 20.025], [4.468, 6.521, 23.456], [5.72, 3.022, 21.871], [8.184, 1.439, 18.428], [6.617, 5.064, 16.27], [1.759, 1.156, 20.329], [3.323, 8.272, 23.878], [4.709, 8.601, 19.076], [0.516, 1.273, 23.821], [2.812, 10.282, 18.438], [1.916, 2.752, 18.143], [7.205, 1.458, 20.144], [0.511, 2.772, 19.694], [2.995, 10.023, 22.066], [8.244, 10.023, 22.069], [5.764, 8.272, 23.831], [6.754, 3.26, 18.143], [7.911, 10.145, 15.41], [9.357, 4.41, 14.814], [5.766, 5.88, 13.722], [2.758, 1.308, 17.429], [2.349, 8.849, 15.756], [9.519, 1.937, 13.018], [3.68, 8.472, 12.923], [1.546, 10.195, 13.677], [0.7, 9.859, 16.125], [5.14, 0.982, 13.296], [5.698, 3.07, 16.095], [9.938, 8.409, 19.894], [6.25, 1.813, 14.307], [1.714, 0.865, 16.14], [4.054, 0.328, 14.497], [9.717, 0.407, 16.172], [3.031, 9.451, 14.241], [10.219, 7.097, 10.573], [6.883, 6.704, 18.124], [10.2, 8.651, 15.173], [4.01, 6.34, 18.693], [10.227, 3.073, 14.147], [7.96, 9.854, 17.928], [10.178, 5.968, 14.746]]}, "structure_after_r2SCAN": {"cell_angstrom": [10.5, 10.5, 29.0], "elements": "O O O Si O Si Si Si Si O O O Si O O Si O O Si O Si O O Si O Si O Si O Si O O O O O Si O O Si O Si O O O O O O Si O O O O O O O Si O Si Si Si Si O Si O O O O O Si O O O O Hf O Hf Hf O O O O O O O O O Hf Hf O O O Hf O Hf O O O O Hf O Hf O O O Hf O Hf Hf O O O O Hf Hf Hf O Hf Hf O Hf O O O Hf Hf Hf O O O Hf O Hf O O O O O O O O Hf O O O O Pa Ge O Ge O Ge O O Ge Ge Pa O O O O O Ge O O O O O O O", "tags": "1010011110010111110000110000100011111101010100100001000111101011010101002212212212222111212111222221221121112122122111121111221212211121211112221111111111111111111111111", "positions_angstrom": [[3.282, 3.093, 10.259], [8.64, 5.703, 7.398], [2.087, 9.762, 9.047], [5.654, 4.928, 6.588], [6.681, 10.021, 8.698], [6.043, 1.017, 8.985], [9.947, 7.084, 15.494], [0.968, 6.181, 9.981], [1.94, 3.433, 9.409], [6.353, 4.644, 8.035], [8.553, 8.902, 7.28], [8.783, 2.527, 11.642], [1.719, 0.686, 8.379], [8.613, 8.588, 11.867], [6.615, 3.94, 11.806], [9.918, 8.647, 10.886], [4.65, 0.932, 9.772], [0.75, 9.246, 11.524], [2.967, 1.622, 5.81], [2.766, 3.223, 5.499], [8.082, 9.222, 8.777], [2.188, 3.916, 7.868], [7.626, 7.823, 9.597], [1.463, 0.044, 12.157], [8.873, 7.211, 5.251], [7.969, 4.474, 8.245], [9.904, 9.843, 5.239], [2.728, 4.519, 6.453], [8.252, 4.341, 13.83], [0.227, 0.651, 5.78], [0.451, 7.987, 6.621], [4.494, 1.259, 5.317], [4.5, 4.049, 16.539], [9.423, 9.615, 9.637], [8.289, 4.29, 9.791], [2.851, 8.322, 9.28], [1.274, 1.93, 9.343], [6.005, 7.702, 11.677], [8.563, 2.838, 5.857], [2.818, 0.48, 11.398], [8.208, 5.837, 5.827], [6.966, 2.002, 9.88], [2.876, 1.287, 7.404], [4.534, 2.159, 12.261], [8.455, 3.114, 7.471], [5.592, 3.574, 5.723], [0.522, 1.3, 12.002], [9.53, 8.482, 6.066], [0.432, 0.506, 7.396], [6.58, 5.996, 5.78], [1.726, 0.815, 5.118], [2.235, 7.166, 10.259], [4.114, 5.325, 6.714], [0.811, 6.047, 8.407], [7.326, 1.817, 5.442], [7.527, 7.539, 11.209], [5.635, 10.178, 12.04], [3.791, 1.701, 10.903], [4.834, 8.794, 11.631], [1.43, 6.865, 7.155], [7.623, 3.171, 10.784], [1.761, 5.754, 6.004], [7.182, 5.077, 12.832], [1.18, 4.589, 10.324], [8.563, 4.352, 5.171], [4.81, 7.167, 16.392], [5.712, 1.647, 7.555], [4.202, 8.697, 10.121], [5.797, 2.002, 5.985], [7.934, 6.118, 11.853], [2.737, 7.598, 7.785], [9.898, 2.016, 5.476], [8.909, 2.786, 22.071], [10.383, 9.785, 23.455], [1.232, 8.906, 17.801], [10.385, 2.785, 23.455], [2.546, 8.035, 22.352], [7.679, 7.881, 20.288], [1.179, 4.533, 23.823], [3.659, 6.285, 22.068], [7.742, 1.231, 16.478], [6.38, 6.287, 21.874], [9.238, 1.036, 23.884], [3.987, 4.535, 23.882], [8.907, 6.288, 22.072], [8.887, 0.595, 13.759], [6.406, 2.765, 19.816], [3.657, 7.8, 17.77], [1.178, 8.036, 23.826], [4.964, 1.487, 17.019], [6.379, 9.785, 21.874], [6.29, 6.446, 19.738], [7.385, 4.65, 20.195], [1.15, 6.378, 19.713], [1.132, 2.784, 21.867], [6.427, 1.035, 23.831], [3.661, 2.785, 22.067], [9.238, 8.037, 23.884], [5.133, 2.784, 23.458], [2.244, 6.247, 17.991], [7.796, 1.036, 22.359], [3.986, 1.036, 23.881], [5.306, 1.09, 19.8], [9.785, 6.746, 17.069], [7.798, 4.536, 22.358], [8.431, 7.315, 14.98], [8.753, 4.726, 17.912], [1.329, 9.704, 19.643], [1.13, 9.784, 21.868], [9.95, 3.079, 18.78], [1.13, 6.286, 21.869], [9.239, 4.538, 23.883], [8.954, 7.864, 18.718], [7.794, 8.037, 22.361], [2.548, 4.534, 22.352], [10.632, 0.743, 19.244], [3.536, 4.513, 18.205], [4.632, 9.9, 20.121], [9.642, 3.947, 16.339], [5.13, 9.785, 23.458], [2.662, 8.134, 20.202], [6.638, 8.922, 15.411], [4.787, 3.769, 19.477], [6.523, 6.727, 15.511], [2.547, 1.036, 22.351], [10.383, 6.286, 23.455], [9.888, 5.744, 19.302], [6.428, 4.534, 23.828], [2.037, 4.477, 20.052], [5.131, 6.284, 23.458], [6.382, 2.784, 21.873], [8.858, 1.24, 18.288], [7.149, 4.906, 16.3], [2.433, 0.901, 20.331], [3.985, 8.035, 23.88], [5.324, 8.386, 19.14], [1.178, 1.036, 23.823], [3.429, 10.049, 18.404], [2.551, 2.54, 18.188], [7.933, 1.259, 20.07], [1.14, 2.544, 19.689], [3.658, 9.786, 22.068], [8.907, 9.786, 22.071], [6.426, 8.035, 23.833], [7.444, 3.03, 18.081], [8.371, 9.907, 15.468], [9.797, 4.349, 14.668], [6.109, 5.779, 13.828], [3.34, 1.092, 17.424], [2.709, 8.693, 15.745], [9.704, 1.878, 12.933], [3.768, 8.424, 12.826], [1.771, 10.159, 13.705], [1.133, 9.746, 16.239], [5.294, 0.939, 13.232], [6.24, 2.925, 16.089], [10.523, 8.164, 19.966], [6.368, 1.894, 14.196], [2.191, 0.715, 16.208], [4.394, 0.144, 14.495], [10.167, 0.315, 16.386], [3.256, 9.363, 14.215], [10.232, 7.063, 10.562], [7.468, 6.502, 18.14], [10.562, 8.582, 15.275], [4.53, 6.17, 18.818], [10.605, 3.046, 13.885], [8.513, 9.592, 17.908], [10.644, 5.894, 14.633]]}, "run_times": ["melt and quench of 2 cells with the learned potential PET-MAD, 64 runs (169 atoms): 3,075 to 6,263 s each on 4 vCPUs (AMD EPYC, Intel Xeon).", "r²SCAN relaxation, 128 runs (169 atoms): 196 to 2,552 s each on 16 vCPUs (AMD EPYC, Intel Xeon).", "HSE06 single point, 4 runs (169 atoms): 433 to 587 s each on 16 vCPUs (AMD EPYC)."]}